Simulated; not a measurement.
{"formula": "PdAl3", "space_group": "Pnma", "property": "relaxed structure and formation energy", "method": {"name": "r²SCAN", "program": "dft", "known_error": "On alloys and other crystals with few anions or none in our tests, it missed measured formation enthalpies by 0.05 eV per atom and volumes by 1.5% on average. Its competing phases and elements may have used any of our builds. Put on one zero, their energies agreed within 0.13 meV per atom in nine of ten, but about one magnetic run in fifty ended in another state."}, "notes": ["A learned potential took the relaxation's first steps, and DFT finished it. No distortion of lower symmetry was looked for, except any that an order of spins or orbitals brings, so the crystal may be unstable against one.", "The hull is built from a list of measured and predicted phases of these elements, in the same method. Most of those were relaxed by a learned potential and then loosely by DFT, which in a few left the potential's cell as it was.", "In our tests the cohesive energies of 22 transition metals missed by 0.4 eV per atom on average, and a compound carries its elements' errors in proportion.", "The states at the Fermi level are averaged over about 0.1 eV.", "A label such as Al1 counts that element's sites, in the structure's order.", "The formation energy is relative to fcc Pd (ferromagnetic in r²SCAN, unlike the real metal; the moments lower that metal by about 10 meV per Pd atom) and fcc Al."], "structure": {"cell": {"a": 6.651, "b": 7.796, "c": 5.005}, "sites": [["Pd", "4c", 0.1318, 0.25, 0.0516], ["Al", "4c", 0.0192, 0.25, 0.5651], ["Al", "8d", 0.1683, 0.5437, 0.8402]], "relaxed_in": "r²SCAN", "before_relaxation": {"source": "a guess, made by putting other elements into another crystal's structure, and relaxing or resizing it with learned potentials", "space_group": "Pnma", "cell": {"a": 6.677, "b": 7.765, "c": 4.982}, "sites": [["Pd", "4c", 0.1307, 0.25, 0.0548], ["Al", "4c", 0.0152, 0.25, 0.5701], ["Al", "8d", 0.1691, 0.5453, 0.8434]]}}, "values": {"formation_energy_eV_per_atom": -0.479, "energy_above_hull_meV_per_atom": 25, "cohesive_energy_eV_per_atom": 4.2, "band_gap_eV": 0.0, "states_at_fermi_level_per_eV_per_atom": 0.24, "unenhanced_sommerfeld_coefficient_mJ_per_K2_per_mol_of_atoms": 0.56, "density_g_per_cm3": 4.8, "volume_Å3_per_atom": 16.22, "magnetic_order": "none", "dimensions_of_bonding": 3, "is_polar": false, "nearest_neighbours_Å": {"Pd–Al": 2.53}, "neighbours": {"Pd": "9 Al at 2.53 to 2.68 Å", "Al1": "3 Pd (1 at 2.55, 1 at 2.64 and 1 at 2.68 Å) and 8 Al (6 at 2.85 to 2.87 and 2 at 3.30 Å)", "Al2": "3 Pd (1 at 2.53, 1 at 2.54 and 1 at 2.62 Å) and 8 Al at 2.81 to 3.30 Å"}, "shortest_distances_of_other_pairs_Å": {"Pd–Pd": 3.87}, "lowest_mixture_of_other_formulas": [{"formula": "Pd8Al21", "space_group": "I4_1/a", "share_of_atoms": 0.906, "formation_energy_eV_per_atom": -0.556, "structure_is_from": "the Materials Project"}, {"formula": "Al", "share_of_atoms": 0.094}], "energy_above_that_mixture_meV_per_atom": 25}, "measured": ["Measured on PdAl3 (phase not stated): density 4.583 g/cm³ (X-ray)."], "notes_on_the_results": {"notes": ["Learned potentials relaxed some other structures of this formula and put them higher, and DFT didn't calculate them. The nearest is in space group Pm-3m, and is estimated to lie about 110 meV per atom higher.", "The relaxed crystal is itself among the listed phases, one built by analogy with a form of NiAl₃.", "No moments survive from a start with parallel spins.", "Its electrons could fill whole bands, but these overlap the next by at least 1.98 eV."]}, "run_times": {"relaxation_and_ground_state": ["The learned potential PET-MAD, first guess at the structure, which DFT may not use (16 atoms): 13 s on 4 vCPUs (AMD EPYC).", "r²SCAN single point, 2 runs (16 atoms): 9 s (120 k-points, light settings) and 14 s (54 k-points, spin-polarised) on 4 vCPUs.", "r²SCAN single point, 2 runs (16 atoms): 7 s (350 k-points) and 8 s (120 k-points, spin-polarised, light settings) on 16 vCPUs (AMD EPYC).", "r²SCAN relaxation, 2 runs (16 atoms): 14 s (350 k-points, 5 steps) and 18 s (144 k-points, 8 steps) on 16 vCPUs (Intel Xeon).", "r²SCAN single point with band energies (16 atoms, 180 k-points, bands at 170 k-points): 10 s on 16 vCPUs (AMD EPYC).", "Together these used 18 vCPU-minutes."]}}